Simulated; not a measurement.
{"formula": "Li3SbS4", "space_group": "Pmn2_1", "property": "orbital make-up of the electronic states", "method": {"name": "r²SCAN, with Löwdin's projections of the states", "program": "our DFT code", "known_error": "In our tests on 61 crystals, our DFT code and VASP agreed within 0.05 eV on a centre and 1 point on a share nine times in ten, but another choice of orbitals often changes a share by 10 to 60% of itself, and typically moves a centre by 0.1 eV, or by 0.3 for an early metal's d and 0.7 for a metal's p."}, "notes": ["Our DFT code projects the states on free atoms' orbitals, made orthogonal by Löwdin's method, and our own script averages over energy, so counts and shares are approximate.", "A shell's centre is the mean energy of the middle 80% of its filled states, over all its element's atoms, and its marks are the means around their 10% and 90% points. Its count includes its share of the bonds, so a formally empty shell has one too.", "Energies are from the valence-band top, and states are counted down to −17 eV. A shell may have gaps between its marks, so its centre is a mean and needn't be a level. Weight in a distant band can pull a mark far out, and the centre too.", "The shares of the highest filled and the lowest empty state are means over any states that are degenerate with them. Those within 0.3 eV can differ, since a flatter band nearby can outweigh that state.", "The rest of the states lies in shells that aren't named, such as most elements' outer s, or in no orbital, as between the atoms. Most metals' empty p shells aren't projected on, so their neighbours' counts and shares take in part of that weight.", "These states are calculated without spin–orbit coupling, which would split Sb 5p.", "The remaining notes are on the crystal's structure and ground state.", "The gap in r²SCAN is typically 20 to 30% too narrow, by our tests."], "structure": {"cell": {"a": 7.972, "b": 6.857, "c": 6.423}, "sites": [["Li", "2a", 0, 0.155, 0], ["Li", "4b", 0.2463, 0.3265, 0.4953], ["Sb", "2a", 0, 0.828, 0.4925], ["S", "2a", 0, 0.1496, 0.6155], ["S", "2a", 0, 0.8199, 0.1269], ["S", "4b", 0.2407, 0.6669, 0.6135]], "relaxed_in": "r²SCAN", "starting_structure": "a calculated one from the Materials Project"}, "values": {"filled_shells": {"Sb 5s": {"electrons_per_atom": 1.3, "centre_eV": -10.04, "lower_mark_eV": -13.3, "upper_mark_eV": -7.1}, "Sb 5p": {"electrons_per_atom": 2.4, "centre_eV": null, "lower_mark_eV": null, "upper_mark_eV": -2.9}, "S 3p": {"electrons_per_atom": 4.9, "centre_eV": -1.33, "lower_mark_eV": -3.7, "upper_mark_eV": -0.2}}, "shares_within_0.3_eV_of_the_valence_band_top_percent": {"S 3p": 98, "the rest": 2}, "shares_within_0.3_eV_of_the_conduction_band_bottom_percent": {"S 3p": 59, "Sb 5s": 28, "Sb 5p": 1, "the rest": 12}, "shares_of_the_highest_filled_state_percent": {"S 3p": 99, "the rest": 1}, "shares_of_the_lowest_empty_state_percent": {"S 3p": 57, "Sb 5s": 29, "Sb 5p": 2, "the rest": 13}}, "ground_state": {"method": "r²SCAN", "program": "our DFT code", "energy_above_hull_meV_per_atom": 0, "magnetic_order": "none"}, "notes_on_the_results": {"notes": ["Part of Sb 5p lies far down, among the s bands, which pull its lower mark down to −11.5 eV, and can pull its centre too, which comes out at −5.32 eV, so neither is given as a value."]}, "run_times": {"this_property": ["Our DFT code, r²SCAN single point with density of states (16 atoms, 4×4×4 k-mesh, 504-point k-mesh for the density of states): 48 s on 16 vCPUs (Intel Xeon)."]}}